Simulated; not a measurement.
{"formula": "BiMgIrO6", "space_group": "P-31c", "property": "altermagnetism and spin splitting", "method": {"name": "r²SCAN", "program": "dft", "known_error": "Its classing of a given order agreed with a second analysis for all 137 antiferromagnets in our tests, so it is as sure as the calculated order and structure."}, "notes": ["In the calculated order, spins are opposed in all of the Ir–Ir pairs at 5.32 Å and in none at 5.36 Å. The real crystal's pattern can be another.", "The values leave out spin–orbit coupling.", "The remaining notes are on the crystal's structure and ground state.", "The ground state's two gaps alone don't show whether spin–orbit coupling has inverted the bands.", "With spin–orbit coupling a gap in r²SCAN is usually too narrow, unless the bands are inverted, so it needn't be nearer the real one than the gap without.", "The magnetic orders were compared without spin–orbit coupling, which is strong on Ir, and can change which is lowest.", "r²SCAN can choose the wrong magnetic order, or give one to a crystal that really has none."], "caution": "The crystal's structure or ground state is in some doubt; see the notes after the results.", "values": {"is_altermagnet": false, "largest_spin_moment_within_a_sphere_μB": 0.82}, "structure": {"cell": {"a": 5.364, "c": 8.656}, "sites": [["Bi", "2c", "1/3", "2/3", 0.25], ["Mg", "2b", 0, 0, 0], ["Ir", "2d", "2/3", "1/3", 0.25], ["O", "12i", 0.0348, 0.3609, 0.6282]], "relaxed_in": "r²SCAN", "starting_structure": "a calculated one from the Alexandria database"}, "ground_state": {"method": "r²SCAN", "program": "dft", "energy_above_hull_meV_per_atom": 67, "magnetic_order": "antiferromagnetic"}, "notes_on_the_results": {"notes": ["It isn't an altermagnet, since an inversion takes one spin's atoms to the other's, which makes the two spins' bands the same at every k-point. None of the orders that were searched is one.", "The remaining notes are on the crystal's structure and ground state.", "Without a U, the gap in r²SCAN of a compound with moments on an open d shell can be several times too narrow."]}}